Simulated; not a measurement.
{"formula": "AgGaS2", "space_group": "I-42d", "property": "the optical frequencies, with the atoms that move in each", "method": {"name": "lattice dynamics at Γ, starting from the crystal as relaxed in revPBE", "program": "our DFT code", "run_in": "revPBE", "as_run": ["Our DFT code calculated the vibrations at Γ by perturbation theory in revPBE, for the relaxed crystal."], "in_general": "The harmonic frequencies at the zone centre of the primitive cell are calculated in the ground state's own method and magnetic order, for a metal or an insulator. They leave out the longitudinal shift, anharmonicity and the rest of the zone, so they can't show that a crystal is stable. Against 15 or more crystals' measurements, r²SCAN's and HSE06's highest frequency was typically 2 or 3% off, more if soft. Our DFT code gives the force constants, or VASP the forces on displaced atoms, from which our own scripts take them. The scripts impose the crystal's symmetry and the acoustic sum rule, and find the modes."}, "notes": ["Our DFT code calculated the vibrations at Γ by perturbation theory in revPBE, for the relaxed crystal."], "values": {"lowest_optical_vibration_at_Γ_in_cm⁻¹": 37, "highest_vibration_at_Γ_without_the_longitudinal_shift_in_cm⁻¹": 324}, "structure": {"cell": {"a": 5.844, "c": 10.689}, "sites": [["Ag", "4a", 0, 0, 0], ["Ga", "4b", 0, 0, 0.5], ["S", "8d", 0.2888, 0.25, 0.125]], "relaxed_in": "revPBE", "starting_structure": "a measured one from the Crystallography Open Database"}, "notes_on_the_results": {"notes": ["Optical vibrations at Γ in cm⁻¹, each with the element that has the largest share of its kinetic energy: 37 (×2, 84% Ag), 52 (94% Ag), 58 (50% Ag), 86 (×2, 47% Ag), 145 (×2, 66% Ga), 179 (75% Ga), 189 (80% S), 197 (×2, 87% S), 222 (100% S), 262 (100% S), 287 (×2, 58% S), 298 (80% S), 323 (100% S), 323 (82% S), 324 (×2, 84% S). In a polar crystal these are the transverse frequencies.", "Each element's frequency in cm⁻¹, if one of its atoms moved in every primitive cell, all in step, with the other atoms held, as a root mean square over sites and directions: Ag 73, Ga 185 and S 252. The root mean square of all the frequencies at Γ, with the three acoustic ones as zero, is 204 cm⁻¹."]}, "run_times": {"this_calculation": ["Our DFT code, revPBE DFPT Γ-point phonons with their ground state, 2 runs (8 atoms): 40 s (147 k-points) and 2.1 min (600 k-points) on 16 vCPUs (Intel Xeon)."]}}